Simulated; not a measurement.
{"formula": "YAgAuAl", "space_group": "F-43m", "property": "relaxed structure and formation energy", "method": {"name": "r²SCAN", "program": "our DFT code", "known_error": "On alloys and other crystals with few anions or none in our tests, it missed measured formation enthalpies by 0.05 eV per atom and volumes by 1.5% on average. Its competing phases and elements may have used any of our builds. Put on one zero, their energies agreed within 0.13 meV per atom in nine of ten, but about one magnetic run in fifty ended in another state."}, "notes": ["A learned potential took the relaxation's first steps, and DFT finished it. No distortion of lower symmetry was looked for, except any that an order of spins or orbitals brings, so the crystal may be unstable against one.", "The values with spin–orbit coupling rest on a further run, with no atom moved. All the others leave it out. In our tests on six compounds, our DFT code and VASP differed by 0.01 eV per atom on average in the coupling's effect on the formation energy.", "The hull is built from a list of measured and predicted phases of these elements, in the same method. Most of those were relaxed by a learned potential and then loosely by DFT, which in a few left the potential's cell as it was.", "In our tests the cohesive energies of 22 transition metals missed by 0.4 eV per atom on average, and a compound carries its elements' errors in proportion.", "The states at the Fermi level are averaged over about 0.1 eV.", "The formation energy is relative to hcp Y (ferromagnetic in r²SCAN, unlike the real metal; the moments lower that metal by about 40 meV per Y atom), fcc Ag, fcc Au and fcc Al.", "Our list of phases has no other structure of this formula, so none was compared."], "values": {"formation_energy_eV_per_atom": -0.556, "energy_above_hull_meV_per_atom": 107, "cohesive_energy_eV_per_atom": 4.06, "band_gap_eV": 0.0, "states_at_fermi_level_per_eV_per_atom": 0.34, "unenhanced_sommerfeld_coefficient_mJ_per_K2_per_mol_of_atoms": 0.8, "density_g_per_cm3": 8.94, "volume_Å3_per_atom": 19.53, "magnetic_order": "none", "formation_energy_with_spin_orbit_eV_per_atom": -0.568, "band_gap_with_spin_orbit_eV": 0.0, "states_at_fermi_level_with_spin_orbit_per_eV_per_atom": 0.36, "dimensions_of_bonding": 3, "is_polar": false, "nearest_neighbours_Å": {"Ag–Al": 2.94, "Y–Ag": 2.94, "Y–Au": 2.94}, "neighbours": {"Y": "4 Ag at 2.94 Å, 4 Au at 2.94 Å and 6 Al at 3.39 Å", "Ag": "4 Al at 2.94 Å, 4 Y at 2.94 Å and 6 Au at 3.39 Å", "Au": "4 Y at 2.94 Å, 4 Al at 2.94 Å and 6 Ag at 3.39 Å", "Al": "4 Ag at 2.94 Å, 4 Au at 2.94 Å and 6 Y at 3.39 Å"}, "lowest_mixture_of_other_formulas": [{"formula": "YAuAl", "space_group": "Pnma", "share_of_atoms": 0.75, "formation_energy_eV_per_atom": -0.885, "structure_is_from": "the Materials Project"}, {"formula": "Ag", "share_of_atoms": 0.25}], "energy_above_that_mixture_meV_per_atom": 107}, "structure": {"cell": {"a": 6.786}, "sites": [["Y", "4a", 0, 0, 0], ["Ag", "4c", 0.25, 0.25, 0.25], ["Au", "4d", 0.75, 0.75, 0.75], ["Al", "4b", 0.5, 0.5, 0.5]], "relaxed_in": "r²SCAN", "before_relaxation": {"source": "a calculated one from the Alexandria database", "space_group": "F-43m", "cell": {"a": 6.832}, "sites": [["Y", "4a", 0, 0, 0], ["Ag", "4c", 0.25, 0.25, 0.25], ["Au", "4d", 0.75, 0.75, 0.75], ["Al", "4b", 0.5, 0.5, 0.5]]}}, "notes_on_the_results": {"notes": ["No lower state came from starting with parallel spins."]}, "run_times": {"relaxation_and_ground_state": ["The learned potential PET-MAD, first guess at the structure, which DFT may not use (4 atoms): 9 s on 4 vCPUs (AMD EPYC).", "Our DFT code, r²SCAN single point, 4 runs (4 atoms): from 5 s (432 k-points, light settings) to 9 s (432 k-points, spin-polarised, light settings) on 4 vCPUs (Intel Xeon), summing to 26 s.", "Our DFT code, r²SCAN relaxation, 2 runs (4 atoms): 7 s (8×8×8 k-mesh, 4 steps) and 15 s (14×14×14 k-mesh, 3 steps) on 4 vCPUs (Intel Xeon).", "Our DFT code, r²SCAN single point with band energies (4 atoms, 8×8×8 k-mesh, bands at 108 k-points): 13 s on 4 vCPUs (Intel Xeon).", "Our DFT code, r²SCAN single point with density of states (4 atoms, 12×12×12 k-mesh): 15 s on 4 vCPUs (Intel Xeon).", "Our DFT code, r²SCAN+SOC single point with density of states (4 atoms, 12×12×12 k-mesh): 6 s on 16 vCPUs (AMD EPYC).", "Together these used 7.3 vCPU-minutes."]}}